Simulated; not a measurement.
{"material": "amorphous Al₇₁Si₂₉ oxide", "family": "silicate, aluminate and oxynitride glasses", "design": {"Al": 71, "Mg": 0, "Sr": 0, "La": 0, "Y": 0, "Sc": 0, "Ta": 0, "Ti": 0, "nitrogen": 0}, "nominal_atomic_percent": {"Al": 26.84, "Si": 10.96, "O": 62.19}, "method": "A learned potential (a NEP fitted to r²SCAN) cooled 16 melts of about 401 atoms from 3490 K at 7 K/ps in LAMMPS. Anions were kept from pairing in the melts, and any percentage of N in the name is of the anions. The densities and neighbours are the potential's, at 300 K, over the 16 that stayed amorphous. The mean coordination counts the anions around a cation, which lie within 2.4 Å of Al and 2.1 Å of Si. The neighbours are counted in the same way. The rest are means over small cells, which the potential quenched faster. r²SCAN in the DFT code relaxed the atoms without spin, in a cell whose volume the potential had set, and HSE06 was run on the result. A gap lies between a cell's highest filled and lowest empty levels at Γ, so tail and defect states count. The formation energy is from the elements' crystals and O₂ and N₂ molecules, with no correction. The quench is many orders of magnitude faster than any real melt's, and the glass has no hydrogen or pores, so a deposited film may be denser or lighter. This composition may crystallise or unmix when it is really melted.", "check_against_measurements": {"summary": "This method's density was compared with 56 measurements on bulk silicate, aluminate and oxynitride glasses, of which 23 were new after the potential's last refit. It was 4% low on average and 11% low at worst, in the only glass with Ta, and a change between two glasses was off by 3.7% (root mean square). Only one glass had Ti, and every one with nitrogen also had Mg, Sr, Sc, Y or La. The number density is the same quantity over the known mean mass, so it has the same errors. No deposited film was compared, and nor was any gap, formation energy or coordination number.", "properties": {"density": {"bar": "met", "least_change_taken_as_resolved": "8%"}, "number density": {"bar": "met", "least_change_taken_as_resolved": "8%"}}}, "density_g_per_cm3": {"mean": 2.707, "standard_error": 0.008}, "atoms_per_nm3": {"mean": 80.412, "standard_error": 0.234}, "mean_coordination": {"mean": 4.294, "standard_error": 0.008}, "formation_energy_ev_per_atom": {"mean": -3.044, "standard_error": 0.005}, "r2scan_gap_ev": {"mean": 4.278, "standard_error": 0.109}, "hse06_gap_ev": {"mean": 5.385, "standard_error": 0.111}, "each_glass_density_g_per_cm3": [2.732, 2.715, 2.658, 2.715, 2.696, 2.716, 2.739, 2.672, 2.709, 2.678, 2.753, 2.737, 2.719, 2.743, 2.652, 2.675], "neighbours": {"Al": {"O": {"number": 4.405, "distance_angstrom": 1.821}}, "Si": {"O": {"number": 4.021, "distance_angstrom": 1.635}}}, "small_cells": {"asked": 6, "relaxed": 6, "with_hse06": 6, "whose_relaxation_ended_early": 0, "with_crystalline_order": 0}, "run_times": ["a learned potential's quench at 7 K/ps in LAMMPS, 4 melts to a run, 4 runs (402 atoms): 4,842 to 4,930 s each on 4 vCPUs (AMD EPYC).", "a learned potential's quench of 6 small cells in LAMMPS (82 atoms): 234 s on 4 vCPUs (Intel Xeon).", "r²SCAN relaxation, 6 runs (82 atoms): 10 to 29 s each on 16 vCPUs (AMD EPYC, Intel Xeon).", "r²SCAN single point, 6 runs (82 atoms): 5 to 12 s each on 16 vCPUs (AMD EPYC, Intel Xeon).", "HSE06 single point, 6 runs (82 atoms): 11 to 30 s each on 16 vCPUs (AMD EPYC, Intel Xeon)."]}